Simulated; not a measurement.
{"formula": "SrCu2Ga3", "space_group": "Cmcm", "property": "plasma frequency and Fermi velocity", "method": {"name": "r²SCAN", "program": "The DFT code and BoltzTraP2 26.3.1", "known_error": "In our tests on 28 metals, its plasma frequencies missed the measured ones by 13% in the median and were mostly too high, most of all in the magnets Fe and FeSn, at 1.7 and 2.6 times the measured."}, "notes": ["BoltzTraP2 interpolated the bands from 1134 irreducible k-points. The sums over the Fermi surface are at 300 K, without spin–orbit coupling. The plasma frequency is Drude's, unscreened. All electrons are taken to have one mean free path λ, which isn't calculated. Correlations that make electrons heavier are left out."], "structure": {"cell": {"a": 10.346, "b": 8.117, "c": 5.102}, "sites": [["Sr", "4c", 0, 0.1667, 0.25], ["Cu", "8e", 0.2928, 0, 0], ["Ga", "4c", 0, 0.5727, 0.25], ["Ga", "8g", 0.1923, 0.7751, 0.25]], "relaxed_in": "r²SCAN", "starting_structure": "a calculated one from the Open Quantum Materials Database"}, "values": {"plasma_frequency_eV": 3.09, "rms_fermi_velocity_1e5_m_per_s": 5.87, "resistivity_times_mean_free_path_1e-16_ohm_m2": 32.9, "lowest_plasma_frequency_eV": 1.87, "highest_plasma_frequency_eV": 3.75, "resistivity_times_mean_free_path_along_best_axis_1e-16_ohm_m2": 23.3, "resistivity_times_mean_free_path_along_worst_axis_1e-16_ohm_m2": 73.3}, "ground_state": {"method": "r²SCAN", "program": "dft", "energy_above_hull_meV_per_atom": 0, "magnetic_order": "none"}, "notes_on_the_results": {"notes": ["The plasma frequency is 3.75 eV along b, 3.32 along c and 1.87 along a, with a root mean square of 3.09. On their own k-mesh, these sums have 0.19 states per eV and atom at the Fermi level.", "The resistivity times λ is 23.3 × 10⁻¹⁶ Ω m² along b, 29.0 along c and 73.3 along a, with a harmonic mean of 32.9."]}, "run_times": {"this_property": ["r²SCAN single point with band energies, 7 runs (12 atoms, 200 k-points): from 11 s (bands at 75 k-points) to 38 s (bands at 1,134 k-points) on 16 vCPUs (AMD EPYC), summing to 2.3 min.", "BoltzTraP2, band interpolation and Boltzmann transport, 4 runs (12 atoms): from 4 s (5 bands, 75 irreducible k-points) to 14 s (7 bands, 1,134 irreducible k-points) on 4 vCPUs (AMD EPYC), summing to 30 s.", "Together these used 39 vCPU-minutes."]}}